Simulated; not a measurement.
{"material": "amorphous Si₆₃C₂₃H₁₄ at 2.222 g/cm³", "nominal_atomic_percent": {"C": 23.0, "H": 14.0, "Si": 63.0}, "how_its_cells_were_made": "Learned potentials (NEPs) cooled 6 melts of about 113 atoms (starting temperature 2800 to 3400 K) at 6.2 to 100 K/ps, at the stated density. Of several coolings of each, the amorphous one of lowest energy was annealed by the learned potential PET-MAD. The amorphous ones were 1 from NEP89 and 5 from the NEP fitted to PBEsol. VASP, in r²SCAN+rVV10 without spin, then relaxed each glass's atoms at 0 K. Springs hindered gas molecules from forming while it was hot. The density is an input. So fast a quench leaves far more dangling bonds than a real film has, and the composition may really crystallise or unmix.", "cell": "Number 2 of 6. One cell's values scatter about the glass's.", "atoms_in_the_cell": {"C": 26, "H": 16, "Si": 71}, "structure": {"method": "A learned potential's quench, last relaxed in r²SCAN+rVV10 by our DFT code.", "cubic_cell_side_angstrom": 12.018, "positions_angstrom": {"C": [[7.99, 1.36, 8.69], [0.18, 3.49, 10.77], [1.87, 4.71, 3.8], [4.26, 3.49, 8.12], [5.13, 4.04, 1.25], [7.41, 11.69, 11.21], [3.15, 2.82, 11.14], [6.37, 2.6, 11.08], [10.92, 4.7, 8.07], [11.91, 3.24, 1.63], [10.66, 9.69, 8.08], [3.78, 7.62, 7.83], [11.23, 1.4, 8.52], [0.6, 7.41, 8.55], [5.33, 3.68, 3.89], [2.54, 2.66, 5.39], [2.09, 5.22, 0.72], [1.61, 2.87, 8.4], [11.82, 6.55, 10.95], [7.52, 1.66, 1.96], [9.28, 2.25, 11.08], [2.53, 5.43, 9.82], [2.88, 2.48, 2.11], [1.9, 5.3, 6.84], [9.35, 7.17, 9.12], [7.66, 4.44, 8.78]], "H": [[11.74, 9.24, 10.42], [5.78, 11.98, 3.37], [4.51, 2.42, 8.04], [10.08, 8.35, 4.36], [11.55, 8.0, 6.13], [4.0, 0.34, 4.96], [1.65, 7.98, 2.66], [5.2, 9.88, 4.06], [10.62, 4.92, 3.53], [3.72, 11.82, 1.97], [11.12, 10.48, 8.69], [4.01, 5.52, 5.22], [12.01, 5.98, 2.36], [11.48, 6.0, 5.67], [10.04, 4.64, 0.13], [10.37, 6.44, 1.36]], "Si": [[5.82, 2.58, 2.32], [11.24, 2.35, 3.16], [0.28, 0.26, 3.0], [9.17, 9.0, 9.08], [6.98, 9.85, 8.2], [1.13, 1.1, 8.93], [10.37, 9.82, 4.32], [10.05, 10.56, 6.55], [9.72, 0.97, 9.67], [0.04, 8.68, 7.35], [8.37, 11.08, 4.15], [2.76, 11.8, 7.84], [4.44, 11.99, 9.57], [5.35, 6.62, 8.66], [4.29, 10.07, 10.93], [6.42, 3.83, 5.56], [6.28, 10.59, 0.31], [11.41, 10.28, 2.28], [9.12, 1.1, 5.2], [5.83, 4.49, 7.76], [6.94, 11.85, 2.44], [0.06, 4.93, 6.52], [1.83, 9.96, 6.52], [7.71, 1.54, 12.01], [1.22, 1.84, 1.52], [6.85, 11.94, 9.32], [5.07, 8.42, 4.38], [1.41, 2.0, 11.15], [4.61, 1.66, 11.21], [4.25, 5.86, 10.59], [0.69, 8.1, 10.28], [5.68, 5.18, 2.62], [11.84, 3.25, 8.9], [3.25, 6.75, 0.54], [11.03, 6.38, 9.13], [4.7, 7.3, 2.31], [8.12, 5.49, 5.45], [9.06, 4.35, 7.42], [11.04, 0.69, 6.63], [3.28, 3.38, 3.8], [0.78, 3.4, 4.82], [7.87, 6.21, 9.51], [7.98, 5.89, 2.01], [1.11, 5.18, 11.1], [3.31, 3.75, 0.78], [2.39, 8.79, 11.74], [5.83, 4.36, 11.61], [4.83, 8.92, 8.86], [7.82, 9.83, 6.03], [2.82, 0.87, 5.74], [7.4, 7.83, 4.8], [7.26, 6.25, 11.8], [7.77, 2.87, 9.84], [9.08, 10.76, 10.86], [0.92, 4.86, 2.16], [9.15, 4.64, 3.54], [6.44, 8.24, 0.96], [2.55, 5.94, 5.19], [3.35, 8.14, 5.99], [8.04, 2.2, 6.91], [2.98, 3.66, 9.49], [2.21, 6.47, 8.29], [8.17, 8.18, 2.5], [2.64, 3.57, 7.01], [0.88, 11.78, 5.27], [0.86, 8.64, 1.56], [9.77, 9.38, 0.83], [10.77, 3.36, 11.98], [4.16, 1.16, 1.57], [11.1, 7.37, 0.48], [8.87, 2.36, 3.24]]}}, "density": {"method": "It's an input.", "g_per_cm3": 2.22}, "pressure": {"method": "The static pressure at that density, in r²SCAN+rVV10 by our DFT code.", "known_error": "It was within 1.5 GPa of VASP's in 19 films. It depends on the quench, and isn't a prediction of a deposited film's stress.", "gpa": -4.7}, "thermal_conductivity": {"method": "Calculated by the harmonic theory of Allen and Feldman, in r²SCAN+rVV10 without spin, by our plane-wave PAW DFT code. That relaxed the cell's atoms again at its volume, to 0.003 eV/Å, and found its force constants by perturbation theory, at 500 eV and the k-point (¼, ¼, ¼). They were interpolated to 4×4×4 wavevectors, with the long-ranged forces of the Born charges. A mode's diffusivity sums its couplings to the others by the heat flux, and we gave that sum's delta function a Gaussian's standard deviation of 1.3 meV, which is four spacings of the lower half of the modes. The modes have Bose–Einstein statistics, and the structure is frozen at every temperature. Anharmonicity, the long free paths of sound waves, any electrons' heat and a film's interfaces are left out.", "known_error": "It failed its check, and can read far too low. For 17 films of silicon nitride, silicon and carbon at room temperature, it gave a median 0.7 of the measured value, and 0.4 to 1.0 for eight in ten. It told them apart no better than one constant does. Hydrogenated silicon came out at a third of the measured value, and a bulk diamond-like carbon at under a tenth. Three carbon films read 0.8 to 1.5 at room temperature, and 0.4 to 0.9 at 100 K.", "cautions": ["Some of these results are doubtful; see the notes after them."], "at_300_k_w_per_m_k": 0.731, "along_x_y_and_z_at_300_k_w_per_m_k": [0.697, 0.635, 0.862], "by_temperature_w_per_m_k": {"100 K": 0.388, "150 K": 0.537, "200 K": 0.631, "250 K": 0.691, "300 K": 0.731, "400 K": 0.778, "500 K": 0.804, "600 K": 0.819}, "notes_on_the_results": {"cautions": ["In this cell, halving or doubling the Gaussian changes the value at 300 K by 10%.", "In this cell, halving or doubling the Gaussian changes the value at 100 K by 20%."]}}, "dielectric_response": {"method": "Perturbation theory in r²SCAN+rVV10 by our DFT code, on a shifted 2×2×2 mesh, with the ions' part from the harmonic modes at Γ. One soft mode can dominate that part in a cell.", "known_error": "These weren't checked against measurements, and defect levels in a quenched cell's gap can inflate them. In 16 cells the electronic constant was a median 7% above that of a method in VASP, and the static one 11%.", "electronic_dielectric_constant": 11.1, "static_dielectric_constant": 13.4, "mean_born_charges_e": {"C": -2.83, "H": -0.55, "Si": 1.16}}, "run_times": ["r²SCAN+rVV10 relaxation, perturbation theory with a field and Allen–Feldman sums in our DFT code (113 atoms): 1,536 s on 16 vCPUs (AMD EPYC)."]}